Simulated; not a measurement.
{"formula": "Ca2NiWO6", "space_group": "P2_1/c", "property": "band gap and magnetic moments under pressure", "method": {"name": "r²SCAN+U (U = 2.4 eV on Ni and 3 eV on W), from cells of slightly less and more volume with the shape and atoms relaxed, at 0 K", "program": "dft", "known_error": "In our tests of r²SCAN on nine mostly stiff crystals without moments, the gap's dE/d ln V was on average 1.0 eV from the measured one and its dE/dP 7 meV per GPa, though a soft crystal's error per GPa can be many times that, and those tests say nothing of a magnet's slopes."}, "notes": ["The slopes leave out spin–orbit coupling, which can change them.", "The remaining notes are on the crystal's structure and ground state.", "In our tests on oxides of divalent Mn or Ni, the gap in r²SCAN with a U was mostly too narrow, by up to 1.8 eV.", "r²SCAN+U can choose the wrong magnetic order, or give one to a crystal that really has none."], "caution": "Some of these results are doubtful; see the notes after them.", "structure": {"cell": {"a": 5.388, "b": 5.553, "c": 9.351, "beta": 124.8}, "sites": [["Ca", "4e", 0.2348, 0.0535, 0.7476], ["Ni", "2a", 0, 0, 0], ["W", "2d", 0.5, 0, 0.5], ["O", "4e", 0.1682, 0.1942, 0.4559], ["O", "4e", 0.2599, 0.7156, 0.4505], ["O", "4e", 0.3497, 0.0279, 0.2591]], "relaxed_in": "r²SCAN+U (U = 2.4 eV on Ni and 3 eV on W)", "starting_structure": "a measured one from the Crystallography Open Database"}, "values": {"gap_slope_with_pressure_meV_per_GPa": -10.4, "gap_slope_with_log_volume_eV": 1.68, "least_direct_gap_slope_with_log_volume_eV": null, "log_moment_slope_with_log_volume": 0.01, "hydrostatic_bulk_modulus_GPa": 161}, "ground_state": {"method": "r²SCAN+U", "program": "dft", "energy_above_hull_meV_per_atom": 0, "band_gap_eV": 3.4, "band_gap_with_spin_orbit_eV": 3.31, "magnetic_order": "antiferromagnetic"}, "notes_on_the_results": {"notes": ["With 2% less and more volume (steps of 0.02 in ln V), and the shape and atoms relaxed, in the same magnetic order, the pressure changes by +3.36 and −3.06 GPa, which is a bulk modulus of 161 GPa. Each 1% of volume changes a by 0.33%, b by 0.32% and c by 0.36%, and the angles too.", "The r²SCAN+U gap changes by −37 meV when squeezed and by +30 meV when stretched, so dE/d ln V is 1.68 eV and dE/dP is −10.4 meV per GPa.", "The least direct gap changes by −39 meV when squeezed and by +29 meV when stretched. Those make no single slope. The squeezed side alone gives a dE/d ln V of 1.93 eV and the stretched side 1.46, and neither counts as a result.", "The integral of the spin density's size, which is 0.20 μB per atom, changes by −0.03% when squeezed and by +0.02% when stretched, so d ln m/d ln V is 0.01."]}, "run_times": {"this_property": ["r²SCAN+U relaxation in a fixed cell, 7 runs (40 atoms, 96 k-points, spin-polarised): from 58 s (2 steps) to 3.0 min (4 steps) on 16 vCPUs, summing to 12 min.", "r²SCAN+U single point with band energies, 3 runs (40 atoms, 96 k-points, bands at 35 k-points, spin-polarised): 48 to 73 s each on 16 vCPUs (AMD EPYC), summing to 3.1 min.", "Together these used 4.0 vCPU-hours."]}}